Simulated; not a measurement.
{"formula": "Sr4Fe3O10", "space_group": "P-1", "property": "Bader charges", "method": {"name": "r²SCAN+U (U = 2.5 eV on Fe), with Bader's analysis of the density", "program": "our DFT code", "known_error": "In our tests on over 100 crystals, our DFT code's and VASP's mean charges of an element differed by 0.01 e in the median, and by about 0.3 e at most, in perchlorates, where our DFT code's match a calculation with all the electrons."}, "notes": ["Sites are numbered by element in the order of the structure's list, and are given only where an element's atoms differ by 0.05 e or more.", "A Bader charge is not an oxidation state: in a salt it's usually smaller, and in an alloy it also counts how the atoms share the space.", "Our own script averages the atoms' charges, and gives any maximum of the density on a bond between two like atoms of a non-metal or metalloid to those atoms.", "The remaining notes are on the crystal's structure and ground state.", "In our tests on oxides, the gap in r²SCAN with a U missed measured ones by 0.5 eV on average, and was about as often too wide as too narrow.", "r²SCAN+U can choose the wrong magnetic order, or give one to a crystal that really has none."], "caution": "The crystal's structure or ground state is in some doubt; see the notes after the results.", "structure": {"cell": {"a": 7.547, "b": 7.79, "c": 8.959, "alpha": 64.08, "beta": 89.27, "gamma": 89.2}, "sites": [["Sr", "2i", -0.0003, 0.401, 0.2221], ["Sr", "2i", 0.0093, 0.1242, 0.7761], ["Sr", "2i", 0.4921, 0.6184, 0.7646], ["Sr", "2i", 0.4944, 0.8783, 0.2348], ["Fe", "2i", 0.1987, 0.9769, 0.4986], ["Fe", "2i", 0.2512, 0.2453, 0.0095], ["Fe", "2i", 0.252, 0.746, 0.0086], ["O", "2i", 0.005, 0.2412, 0.0179], ["O", "2i", 0.0273, 0.1568, 0.4979], ["O", "2i", 0.2495, 0.6216, 0.2352], ["O", "2i", 0.253, 0.3532, 0.7811], ["O", "2i", 0.2499, 0.9836, 0.0122], ["O", "2i", 0.252, 0.5176, 0.9909], ["O", "2i", 0.2564, 0.9194, 0.7179], ["O", "2i", 0.2503, 0.1383, 0.2643], ["O", "2i", 0.34, 0.7953, 0.4989], ["O", "2i", 0.4949, 0.2399, 0.0179]], "relaxed_in": "r²SCAN+U (U = 2.5 eV on Fe)", "starting_structure": "a calculated one from the Materials Project"}, "values": {"mean_charges_e": {"Sr": 1.62, "Fe": 1.9, "O": -1.22}, "charges_of_unlike_sites_e": {"Fe1": 1.85, "Fe2": 1.93, "Fe3": 1.91, "O1": -1.24, "O2": -1.21, "O3": -1.18, "O4": -1.18, "O5": -1.24, "O6": -1.24, "O7": -1.25, "O8": -1.28, "O9": -1.15, "O10": -1.21}, "mean_basin_volumes_Å3": {"Sr": 16.6, "Fe": 7.5, "O": 14.2}}, "ground_state": {"method": "r²SCAN+U", "program": "our DFT code", "energy_above_hull_meV_per_atom": 92, "magnetic_order": "ferrimagnetic", "kind_of_order_is_decided_in_this_method": false}, "notes_on_the_results": {"notes": ["The basins leave out 2% of the cell, where the density is under 0.001 electrons per bohr³.", "The remaining notes are on the crystal's structure and ground state.", "The crystal lies 92 meV per atom above another structure of this formula, one from Alexandria in space group I4/mmm.", "The magnetic order is undecided, since the lowest states are too close to rank with confidence.", "The gap depends on the order: in r²SCAN+U and on the same k-points, another state, with opposed spins and no net moment, has a gap that is 0.10 eV wider.", "In its magnetic order, a distortion shifts atoms by up to 0.02 Å, which is averaged out in the structure that is given."]}, "run_times": {"this_property": ["Our DFT code, r²SCAN+U single point with Bader charges (34 atoms, 96 k-points, spin-polarised): 3.6 min on 16 vCPUs (AMD EPYC)."]}}